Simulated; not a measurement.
{"formula": "Ca0.25Tm0.75Ni2Ge2", "space_group": "I4/mmm", "property": "random alloy", "of": {"alloy": "Ca1-xTmxNi2Ge2", "x": 0.75}, "method": {"name": "r²SCAN on a special quasirandom cell of 80 atoms, at 0 K and without the entropy of mixing", "program": "Our DFT code, and icet 4.0 for the arrangement", "known_error": "We have no test on such alloys, and in our tests on eight alloys of two metals, the mixing energy missed the measured or fitted one by 17 meV per atom on average, and by 48 in Cu–Au."}, "notes": ["In our tests two codes' mixing energies differed by up to 1.3 meV per atom, which here would be 0.03 eV in the interaction parameter.", "Holding 4f in the core leaves false steps in volume: in our tests on insulators it was about 2% too large with Pr or Nd and 1 to 2% too small with Dy to Tm, against about 0.5% too large with La, Y or Lu. So the end members' difference in size, and the mixing energy that comes from it, can be far off where that difference is small.", "The cell holds only 4 Ca atoms, so it is a rough stand-in for a random alloy.", "Tm is calculated as trivalent, with its 4f electrons held in the core, so their moment and levels are left out. Its PAW file is pslibrary's, regenerated with an added f projector that was set by agreement with VASP.", "Holding 4f in the core leaves false steps in formation energy from one lanthanide to the next. Gd's and Lu's, with 4f in the valence, are 0.15 and 0.2 too weak on that scale. The steps are smaller in alloys. A frozen 4f shell overstates the lanthanides' contraction."], "values": {"mixing_energy_meV_per_atom": 3.6, "interaction_parameter_eV_per_shared_site": 0.096, "formation_energy_eV_per_atom": -0.66, "density_g_per_cm3": 8.44, "volume_Å3_per_atom": 15.71, "volume_above_vegards_law_percent": -0.1}, "structure": {"cell": {"a": 4.013, "c": 9.759}, "sites": [[{"Ca": 0.25, "Tm": 0.75}, "2a", 0, 0, 0], ["Ni", "4d", 0, 0.5, 0.25], ["Ge", "4e", 0, 0, 0.3715]], "relaxed_in": "r²SCAN", "starting_structure": "one between the relaxed CaNi2Ge2 and TmNi2Ge2, both begun in the structure of CaNi2Ge2, which is a calculated one from the Materials Project"}, "ground_state": {"method": "r²SCAN", "program": "our DFT code", "energy_above_hull_meV_per_atom": 4}, "notes_on_the_results": {"notes": ["The mixing energy takes the end members on the cell's own k-points, and would be 4.4 meV per atom with them on their usual meshes. In our tests on small cells of metals, the k-points left errors of up to 4 meV per atom in the mixing energy.", "Neither end member was found to have moments outside the 4f shells of Tm, which are held in the core, and the cell was calculated without spin.", "The structure is the supercell's average, in CaNi2Ge2's symmetry, and the atoms lie up to 0.05 Å from its sites. A learned potential took the relaxation's first steps, and DFT finished it.", "The formation energy is relative to fcc Ca, hcp Tm (taken without spin, though weak 5d moments would lower that metal by about 25 meV per atom in r²SCAN with 4f frozen), ferromagnetic fcc Ni and diamond Ge."]}, "run_times": {"this_property": ["Our DFT code, r²SCAN single point, 12 runs: from 5 s (5 atoms, 400 k-points, light settings) to 21 s (5 atoms, 400 k-points, spin-polarised, light settings) on 4 vCPUs, summing to 1.9 min.", "Our DFT code, r²SCAN relaxation, 3 runs (5 atoms, 5 steps): from 11 s to 47 s (both of those: 512 k-points, spin-polarised) on 4 vCPUs, summing to 70 s.", "Our DFT code, r²SCAN single point with band energies (5 atoms, 512 k-points, bands at 284 k-points): 12 s on 4 vCPUs (AMD EPYC 9R45).", "The learned potential PET-OMat, first guess at the structure, which DFT may not use (5 atoms): 9 s on 4 vCPUs (AMD EPYC).", "Our DFT code, r²SCAN single point, 13 runs: from 5 s (5 atoms, 392 k-points, light settings) to 24 s (10 atoms, 216 k-points, spin-polarised, light settings) on 4 vCPUs (Intel Xeon), summing to 3.3 min.", "Our DFT code, r²SCAN single point, 3 runs: from 29 s (5 atoms, 1,920 k-points) to 25 min (80 atoms, 120 k-points) on 16 vCPUs (Intel Xeon), summing to 26 min.", "Our DFT code, r²SCAN relaxation (5 atoms, 512 k-points, 6 steps): 16 s on 4 vCPUs (Intel Xeon).", "Our DFT code, r²SCAN relaxation (80 atoms, 48 k-points, 4 steps): 9.3 min on 16 vCPUs (Intel Xeon).", "Our DFT code, r²SCAN single point with band energies (5 atoms, 576 k-points, bands at 284 k-points): 21 s on 4 vCPUs (Intel Xeon).", "The learned potential PET-OMat, relaxations of the shaken end members, with the choice of their supercell (80 atoms): 23 s on 4 vCPUs (Intel Xeon).", "icet and the learned potential PET-OMat, search for a special quasirandom structure, and its relaxation to start DFT from (80 atoms): 25 s on 4 vCPUs (Intel Xeon).", "Together these used 10 vCPU-hours.", "Its runs, timed or not, include those on its pure end members."]}}